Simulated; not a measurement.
{"formula": "AlF3", "space_group": "R-3c", "property": "a calculation that gave no result", "of": {"calculation": "a search for hops in a learned potential", "settings": {"ion": "F", "by": "vacancy"}}, "method": {"name": "a search for hops in a learned potential, for the crystal as relaxed in r²SCAN", "program": "UPET 0.3.1, and the DFT code"}, "notes": ["The remaining notes are on the crystal's structure and ground state.", "The gap of a halide in r²SCAN is typically 25 to 35% too narrow, by our tests."], "structure": {"cell": {"a": 4.883, "c": 12.482}, "sites": [["Al", "6b", 0, 0, 0], ["F", "18e", 0.4134, 0, 0.25]], "relaxed_in": "r²SCAN", "starting_structure": "a measured one from the Crystallography Open Database"}, "ground_state": {"method": "r²SCAN", "program": "dft", "energy_above_hull_meV_per_atom": 0, "magnetic_order": "none"}, "notes_on_the_results": {"notes": ["No barrier is given for F by vacancies, since the search in the learned potential failed to reach the saddle of a hop that may decide the barrier, and a second search, in PET-OMat, gave no sound path either. So DFT had no sound path to calculate. The search ran in the learned potential PET-MAD, in a supercell of 64 atoms that repeats every 9.8 Å, with the crystal's lattice held. The vacancy and its saddles were then relaxed again in a cell of 256 atoms (14.0 Å), whose energies are given. The potential has no notion of charge. Energies are counted from the vacancy's lowest form. The lowest hops are one of 2.55 Å along ⟨2 −1 0⟩, with its saddle at 0.65 eV; one of 2.55 Å, at 0.67 eV; one of 2.98 Å along ⟨2 −1 1⟩, at 2.06 eV. Of 5 candidate hops, 3 were followed to a saddle. As the potential relaxes them, without DFT, the hops that it followed to a saddle cross the crystal in the ab plane at 0.65 eV, which is at best an upper limit. That figure doesn't count as a value. Halfway along, and roughly relaxed by the potential in the smaller cell, one hop whose saddle wasn't reached lies at 0.40 eV. The search broke down there, so that is no result. Every barrier, place, length and energy here, but the perfect crystal's, comes from structures that the learned potential relaxed and DFT didn't. Fixed settings of the search for hops, unless a run says otherwise: BFGS relaxes the defect's forms to 0.015 eV/Å or for 150 steps, whichever comes first. A band starts with 5 to 9 images between its ends, and has springs of 1 eV/Å² and the improved tangent. FIRE moves it to 0.3 eV/Å or for 25 steps, and then, with its top image climbing and looser limits for the others, to 0.04 eV/Å or for 80 steps. A band that passes a resting place is split there. A top image that hasn't settled is then moved on its own, by BFGS. A hop is given up if its ends relax to other places, if over 0.12 eV/Å is left on its top image, or if an atom jumps over 2.2 Å between images. In a larger cell BFGS relaxes each form and saddle to 0.01 eV/Å or for 110 steps, with a saddle kept from moving along its band. Any band still running 120 minutes into the search is stopped, and so is any relaxation at 180 minutes. Within one search, any second potential only recalculates the energies, with no atom moved, and its figures aren't given here."]}, "run_times": {"this_calculation": ["The learned potential PET-MAD, relaxations and nudged elastic bands for a vacancy's hops (63 atoms, at least 3 paths, minima and saddles relaxed again with 255 atoms): 6.9 min on 16 vCPUs (Intel Xeon).", "The learned potential PET-OMat, relaxations and nudged elastic bands for a vacancy's hops (63 atoms, at least 3 paths, minima and saddles relaxed again with 255 atoms): 7.1 min on 16 vCPUs (AMD EPYC).", "Together these used 3.7 vCPU-hours."]}}